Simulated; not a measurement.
{"formula": "Sr13Rh2", "space_group": "P-1", "property": "surface energy and work function", "of": {"face": "(1 3 2)", "termination": "Sr (out of Sr9Rh2), with 2 Sr at 0.13 Å, Sr8Rh2 (out of Sr9Rh2) at 3.06 Å and 2 Sr at 3.17 Å beneath it as cut"}, "method": {"name": "r²SCAN on a slab", "program": "dft", "known_error": "In our r²SCAN tests on four faces of Fe and Ni, work functions were 0.25 to 1.0 eV too low, and Fe's mean surface energy matched measurement; other magnets' are untested."}, "notes": ["The slab was started in the crystal's magnetic order, and no other was tried at the face.", "The surface stress is rough: in our test on one face of a metal, it went from 0.8 to 1.9 N/m with the mesh and the thickness.", "The cut isn't flat, but goes round some atoms.", "The cut breaks 12.1 Sr–Sr (4.28 to 4.38 Å) bonds per nm², for the two new faces together.", "The slab is bare and stoichiometric. A learned potential (PET-OMat) chose its cut and starting positions, from which r²SCAN relaxed it. A reconstruction may have been missed, and no other thickness was tried."], "caution": "The crystal's structure or ground state is in some doubt; see the notes after the results.", "values": {"surface_energy_J_per_m2": 0.46, "work_function_eV": 2.47, "tensile_surface_stress_averaged_over_directions_N_per_m": 0.2, "outer_atoms_move_out_from_slab_middle_A": {"Sr": -0.07}}, "structure": {"cell": {"a": 7.461, "b": 9.618, "c": 11.368, "alpha": 64.95, "beta": 83.49, "gamma": 82.55}, "sites": [["Sr", "1a", 0, 0, 0], ["Sr", "2i", 0.0839, 0.8537, 0.6963], ["Sr", "2i", 0.1386, 0.7015, 0.3805], ["Sr", "2i", 0.2325, 0.5334, 0.0804], ["Sr", "2i", 0.3028, 0.3758, 0.7681], ["Sr", "2i", 0.3763, 0.2281, 0.4715], ["Sr", "2i", 0.4748, 0.0698, 0.1581], ["Rh", "2i", 0.1921, 0.1146, 0.7326]], "relaxed_in": "r²SCAN", "starting_structure": "a calculated one from the Open Quantum Materials Database", "slab": {"atoms": 60, "thickness_A": 12.2, "surface_cell": {"a": 13.62, "b": 17.7, "gamma": 85.4}}}, "ground_state": {"method": "r²SCAN", "program": "dft", "energy_above_hull_meV_per_atom": 6, "magnetic_order": "ferromagnetic", "kind_of_order_is_decided_in_this_method": false}, "notes_on_the_results": {"notes": ["Another cut of this face gives 0.41 J/m².", "The remaining notes are on the crystal's structure and ground state.", "The magnetic order is undecided, since a rougher run with opposed spins, which are slight within the atomic spheres, ended near or below parallel spins and wasn't followed up. DFT often gives a metal weak moments that the real one lacks, so this one's may not be real."]}, "run_times": {"this_property": ["The learned potential PET-OMat, first guess at the structure, which DFT may not use (15 atoms): 9 s on 4 vCPUs (AMD EPYC).", "The learned potential PET-OMat, screening and relaxations of candidate slabs, 4 runs (at most 96 atoms): from 43 s (1 face) to 3.0 min (20 faces) on 16 vCPUs, summing to 5.3 min.", "r²SCAN relaxation in a fixed cell, 5 runs (spin-polarised, cell with vacuum): from 9.5 min (30 atoms, 16 k-points, 4 steps) to 35 min (60 atoms, 9 k-points, 4 steps) on 16 vCPUs, summing to 1.9 h.", "r²SCAN relaxation in a fixed cell (60 atoms, 8 k-points, spin-polarised, cell with vacuum, 4 steps): 22 min on 32 vCPUs (Intel Xeon).", "r²SCAN single point, 8 runs (spin-polarised): from 11 min (15 atoms, 396 k-points) to 46 min (60 atoms, 16 k-points, cell with vacuum) on 16 vCPUs, summing to 3.0 h.", "Together these used 91 vCPU-hours.", "These runs were for 5 cuts of its faces together."]}}